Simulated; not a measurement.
{"formula": "Ba3La4O9", "space_group": "R3", "property": "orbital make-up of the electronic states", "method": {"name": "r²SCAN, with Löwdin's projections of the states", "program": "our DFT code", "known_error": "In our tests on 61 crystals, our DFT code and VASP agreed within 0.05 eV on a centre and 1 point on a share nine times in ten, but another choice of orbitals often changes a share by 10 to 60% of itself, and typically moves a centre by 0.1 eV, or by 0.3 for an early metal's d and 0.7 for a metal's p."}, "notes": ["Our DFT code projects the states on free atoms' orbitals, made orthogonal by Löwdin's method, and our own script averages over energy, so counts and shares are approximate.", "A shell's centre is the mean energy of the middle 80% of its filled states, over all its element's atoms, and its marks are the means around their 10% and 90% points. Its count includes its share of the bonds, so a formally empty shell has one too.", "What a shell has below the lowest energy that is counted, as in the 2s bands of N, O and F, is left out, so its count can be short.", "Energies are from the valence-band top, and states are counted down to −12 eV, or −17 for Ba 5p. A shell may have gaps between its marks, so its centre is a mean and needn't be a level. Weight in a distant band can pull a mark far out, and the centre too.", "The shares of the highest filled and the lowest empty state are means over any states that are degenerate with them. Those within 0.3 eV can differ, since a flatter band nearby can outweigh that state.", "The empty d shell of Ba is projected on for the shares, and not for the counts.", "The d shells of Ba and La are wide enough to take in part of the neighbours' states, so their weight in the filled states can be too high.", "The f shell of La is empty in the free atom, so its count is mixed in from other states, and its weight in the filled states depends much on the projection.", "r²SCAN puts the empty f levels of La too low, so their share of the lowest empty states can be too high.", "These states are calculated without spin–orbit coupling, which would split Ba 5p.", "The remaining notes are on the crystal's structure and ground state.", "The gap in r²SCAN is typically 20 to 30% too narrow, by our tests."], "caution": "Some of these results are doubtful; see the notes after them.", "values": {"filled_shells": {"Ba 5p": {"electrons_per_atom": 5.9, "centre_eV": -11.07, "lower_mark_eV": -11.5, "upper_mark_eV": -10.7}, "La 5d": {"electrons_per_atom": 1.3, "centre_eV": -1.72, "lower_mark_eV": -2.8, "upper_mark_eV": -0.8}, "La 4f": {"electrons_per_atom": 0.2, "centre_eV": -0.92, "lower_mark_eV": -1.9, "upper_mark_eV": -0.2}, "O 2p": {"electrons_per_atom": 5.0, "centre_eV": -1.17, "lower_mark_eV": -2.1, "upper_mark_eV": -0.3}}, "shares_within_0.3_eV_of_the_valence_band_top_percent": {"O 2p": 85, "La 4f": 4, "La 5d": 2, "Ba 5d": 1, "the rest": 8}, "shares_within_0.3_eV_of_the_conduction_band_bottom_percent": {"La 4f": 16, "Ba 5d": 14, "La 5d": 11, "O 2p": 6, "the rest": 53}, "shares_of_the_highest_filled_state_percent": {"O 2p": 88, "La 4f": 4, "the rest": 8}, "shares_of_the_lowest_empty_state_percent": {"La 4f": 14, "Ba 5d": 11, "La 5d": 8, "O 2p": 3, "the rest": 65}}, "structure": {"cell": {"a": 6.364, "c": 27.08}, "sites": [["Ba", "3a", 0, 0, 0], ["Ba", "3a", 0, 0, 0.1722], ["Ba", "3a", 0, 0, 0.5729], ["La", "3a", 0, 0, 0.305], ["La", "3a", 0, 0, 0.4324], ["La", "3a", 0, 0, 0.7401], ["La", "3a", 0, 0, 0.8691], ["O", "9b", 0.0183, 0.6154, 0.0333], ["O", "9b", 0.0732, 0.3376, 0.92], ["O", "9b", 0.0776, 0.7357, 0.4791]], "relaxed_in": "r²SCAN", "starting_structure": "a calculated one from the Alexandria database"}, "ground_state": {"method": "r²SCAN", "program": "our DFT code", "energy_above_hull_meV_per_atom": 55, "magnetic_order": "none"}, "notes_on_the_results": {"notes": ["The highest energy at which Ba 5p holds most of the states is −10.81 eV, and the next band begins 8.40 eV above that.", "The rest of the states lies in shells that aren't named, such as most elements' outer s, or in no orbital, as between the atoms. At the conduction-band bottom it is so large that the named shells are a poor description. Most metals' empty p shells aren't projected on, so their neighbours' counts and shares take in part of that weight."]}, "run_times": {"this_property": ["Our DFT code, r²SCAN single point with density of states, 2 runs (16 atoms, 5×5×5 k-mesh, 10×10×10 k-mesh for the density of states): 43 to 53 s each on 16 vCPUs (AMD EPYC).", "Of these, the runs added for the analysis of the shells (methods run: r²SCAN) used 14 vCPU-minutes.", "Of these, the runs added for the analysis of the band edges (methods run: r²SCAN) used 11 vCPU-minutes.", "A calculation may also rest on runs that weren't added for it."]}}